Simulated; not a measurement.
{"formula": "InP4N7", "space_group": "Pmn2_1", "property": "large polarons", "method": {"name": "r²SCAN, by Fröhlich's model and Feynman's solution of it, from the band masses, the Born charges and the vibrations at Γ", "program": "dft", "known_error": "In our tests on six simple semiconductors and halides, the electrons' coupling lay within 20% of the value that follows from measurements in five (listed by Devreese, arXiv:cond-mat/0004497) and was half of it in CuCl (whose measured phonon we took from memory), and holes, edges of d or f bands and compounds of Pb, Bi or Po weren't tested."}, "notes": ["Spin–orbit coupling is left out. Where an edge is made of the levels of In, other than s levels, it can change that carrier's mass severalfold, and the other values change with the mass.", "Masses are in electron masses, at the polar phonons' energy from each band edge, and α is the Fröhlich coupling. The model leaves out short-range forces, which can trap a carrier whatever its α.", "Here k is in the reciprocal vectors of the cell that is given.", "The remaining notes are on the crystal's structure and ground state.", "The gap in r²SCAN is typically 20 to 30% too narrow, by our tests."], "structure": {"cell": {"a": 12.233, "b": 4.982, "c": 4.672}, "sites": [["In", "2a", 0, 0.1729, 0], ["P", "4b", 0.119, 0.673, 0.4816], ["P", "4b", 0.2477, 0.8212, 0.9547], ["N", "2a", 0, 0.7485, 0.3692], ["N", "4b", 0.1345, 0.7532, 0.8101], ["N", "4b", 0.1511, 0.3699, 0.4084], ["N", "4b", 0.2133, 0.8794, 0.3066]], "relaxed_in": "r²SCAN", "starting_structure": "a calculated one from the Alexandria database"}, "values": {"electron_frohlich_coupling": 2.55, "electron_polaron_binding_meV": 123, "electron_polaron_mass_m_e": 1.4, "hole_frohlich_coupling": 3.97, "hole_polaron_binding_meV": 195, "hole_polaron_mass_m_e": 5.3, "mean_longitudinal_polar_phonon_meV": 47}, "ground_state": {"method": "r²SCAN", "program": "dft", "energy_above_hull_meV_per_atom": 61, "magnetic_order": "none"}, "notes_on_the_results": {"notes": ["ε∞ is 4.90 and ε₀ is 16.3, and 1/ε∞ − 1/ε₀, as a mean over directions, is 0.141. The longitudinal polar modes that screen most lie between 10 and 160 meV. One mean stands for them only roughly.", "Electrons, at the zone-boundary point k = (0, 0.5, 0): the conductivity mass is 0.80, and α uses ⟨√m⟩² = 0.81. Summed over the polar modes, α is 2.55, and with a mean phonon of 47 meV the length √(ħ/2mω) is 10.0 Å. The polaron is bound by 123 meV, and its mass is 1.4. With the band's anisotropy, the coupling adds to the polaron's mass, to first order, as α = 2.85 would in a round band. By direction and band, the masses run from about 0.52 to 2.3 or more, so one mass stands for them only roughly. Another valley at a point near k = (0.5, 0.14, 0.4), 0.09 eV further from the gap, is left out.", "Holes, at a point near k = (0, 0.35, 0.08): the conductivity mass is 1.8, and α uses ⟨√m⟩² = 1.9. Summed over the polar modes, α is 3.97, and with a mean phonon of 46 meV the length √(ħ/2mω) is 6.6 Å. The polaron is bound by 195 meV, and its mass is 5.3. With the band's anisotropy, the coupling adds to the polaron's mass, to first order, as α = 4.63 would in a round band. By direction and band, the masses run from about 0.94 to 5.8 or more, so one mass stands for them only roughly. The band is no ellipsoid, and by a rough estimate its warping could change the polaron's mass by a tenth to a fifth. At the zone-boundary point k = (0, 0.5, 0) the valence bands are within 0.04 eV of this edge, which a parabola with that conductivity mass wouldn't be, so the holes' values are rough.", "Each band within 0.12 eV of an edge is calculated out to 0.4 Å⁻¹ from it, and interpolated smoothly between the calculated directions. The conductivity mass is from the carriers' mean squared speed in those bands, by Boltzmann's weights. Their kT is set to two fifths of the phonons' energy, so that a parabolic band's current would be carried at that energy.", "For the coupling and the range of masses, a band is taken as a parabola in each direction, which understates α and the polaron's mass where it flattens further out. Where it doesn't reach the phonons' energy, the parabola is fitted where it comes nearest to that, and is rough. In the coupling, a split-off band counts by its Boltzmann factor at 300 K, or is left out if it's over 0.04 eV away and flat in some direction. A polaron's mass is the conductivity mass times the factor that Feynman's whole solution gives for the ellipsoid that best fits its band."]}, "run_times": {"this_property": ["r²SCAN DFPT Γ-point phonons, permittivity and Born charges with their ground state (24 atoms, 32 k-points, further k-points of its own for the field's response): 48 s on 16 vCPUs (AMD EPYC).", "r²SCAN single point with band energies, 2 runs (24 atoms, 32 k-points): 18 s (bands at 204 k-points) and 23 s (bands at 56 k-points) on 16 vCPUs (AMD EPYC).", "r²SCAN single point with band energies, 6 runs (24 atoms, 32 k-points): from 15 s (bands at 1 k-point) to 24 s (bands at 15 k-points) on 4 vCPUs (AMD EPYC), summing to 2.0 min.", "Together these used 32 vCPU-minutes."]}}